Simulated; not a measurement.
{"formula": "BaNiZn3", "space_group": "Pm-3m", "property": "optical response and colour of a metal", "method": {"name": "r²SCAN", "program": "dft", "known_error": "In our tests on 21 metals, its reflectance near 633 nm missed the measured one by 4 percentage points in the median, but by 19 to 28 in copper, TiN and AuAl₂, and in an earlier test by 38 in VN."}, "notes": ["The spectrum is that of independent particles, without local fields or spin–orbit coupling. The free electrons' damping isn't calculated, but taken as 0.1 eV. The transitions between bands are smeared by 0.1 eV, and their lifetimes, which would smooth peaks and dips, are left out.", "A reflectance is a flat surface's at normal incidence, and the colour is that of its mirror reflection in daylight. They and ε are means over polarisations. The film is free-standing and has that mean ε, and the sunlight is AM1.5G. The sphere is far smaller than the wavelength, and a value for a range is a mean over photon energy.", "The lowest plasmon is taken as the first energy at which ε₁ rises through zero with an ε₂ under 2, or under 5 if that zero is sharp. The strongest peak of energy loss can lie far higher. Over 8 eV ε₁ often grazes zero, so the plasmon can be many eV wide, and another zero could have counted. Its energy hasn't been tested against measurement."], "values": {"unscreened_plasma_energy_of_free_electrons_eV": 2.85, "lowest_plasmon_eV": 10.74, "interband_onset_eV": null, "reflectance_percent": {"450 nm": 58, "550 nm": 55, "633 nm": 47, "650 nm": 45}, "permittivity_at_633_nm": {"ε1": 17, "ε2": 17}, "interband_ε2": {"0.5 eV": 15, "0.75 eV": 34, "1 eV": 7.5, "1.25 eV": 4.3, "1.5 eV": 9.3, "2 eV": 19, "3 eV": 11, "5 eV": 7.1}, "colour_CIELAB": {"L*": 79, "a*": -6, "b*": -3, "C*": 7}, "sunlight_absorbed_by_an_opaque_piece_percent": 51, "daylight_through_a_10_nm_film_percent": 17, "absorption_of_a_small_sphere_in_water_um2_per_um3": {"400 to 700 nm": 14, "700 to 1350 nm": 7.3}, "mean_interband_ε2_from_800_to_2500_nm": 14}, "structure": {"cell": {"a": 4.723}, "sites": [["Ba", "1a", 0, 0, 0], ["Ni", "1b", 0.5, 0.5, 0.5], ["Zn", "3c", 0, 0.5, 0.5]], "relaxed_in": "r²SCAN", "starting_structure": "a calculated one from the Alexandria database"}, "ground_state": {"method": "r²SCAN", "program": "dft", "energy_above_hull_meV_per_atom": 35, "magnetic_order": "none"}, "notes_on_the_results": {"notes": ["The mean ε₁ first rises through zero at 1.13 eV, but with an ε₂ of 5.2 that is too damped to count as a plasmon. The lowest zero that is sharp, or has little loss, is the plasmon at 10.74 eV.", "Up to 8 eV, the mean ε₂ of the transitions between bands has local peaks of 35 at 0.7 eV, 28 at 2.3 eV and 8.1 at 4.9 eV. It is already over 1 at 0.3 eV, the lowest energy that is looked at, so no onset is given. A clear window, in which it stays under 1 just above the plasmon, is looked for only where the plasmon lies under 5 eV.", "Between 0.5 and 5 eV, a small sphere of it in water absorbs with its most prominent peak at 1.08 eV, where its cross-section for each volume is 19 μm² per μm³ and ε is −2.6 + 5.9i. By 5 eV that cross-section has risen further, to 75. The sphere's plasmon needs ε₁ near −3.5 and a small ε₂."]}, "run_times": {"this_property": ["r²SCAN single point with independent-particle optics (5 atoms, 9×9×9 k-mesh, 73 bands, k·p interpolation between the k-points): 24 s on 4 vCPUs (AMD EPYC)."]}}